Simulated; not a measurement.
{"formula": "Sc3Ni4Zn4", "space_group": "Immm", "property": "relaxed structure and formation energy", "method": {"name": "r²SCAN", "program": "dft", "known_error": "On alloys and other crystals with few anions or none in our tests, it missed measured formation enthalpies by 0.05 eV per atom and volumes by 1.5% on average. Its competing phases and elements may have used any of our builds. Put on one zero, their energies agreed within 0.13 meV per atom in nine of ten, but about one magnetic run in fifty ended in another state."}, "notes": ["A learned potential took the relaxation's first steps, and DFT finished it. No distortion of lower symmetry was looked for, except any that an order of spins or orbitals brings, so the crystal may be unstable against one.", "The hull is built from a list of measured and predicted phases of these elements, in the same method. Most of those were relaxed by a learned potential and then loosely by DFT, which in a few left the potential's cell as it was.", "In our tests the cohesive energies of 22 transition metals missed by 0.4 eV per atom on average, and a compound carries its elements' errors in proportion.", "The states at the Fermi level are averaged over about 0.1 eV.", "A label such as Sc1 counts that element's sites, in the structure's order.", "The formation energy is relative to hcp Sc (ferromagnetic in r²SCAN, unlike the real metal; the moments lower that metal by about 40 meV per Sc atom), ferromagnetic fcc Ni and hcp Zn.", "Our list of phases has no other structure of this formula, so none was compared."], "values": {"formation_energy_eV_per_atom": -0.356, "energy_above_hull_meV_per_atom": 91, "cohesive_energy_eV_per_atom": 3.68, "band_gap_eV": 0.0, "states_at_fermi_level_per_eV_per_atom": 0.5, "unenhanced_sommerfeld_coefficient_mJ_per_K2_per_mol_of_atoms": 1.17, "density_g_per_cm3": 6.32, "volume_Å3_per_atom": 15.08, "magnetic_order": "none", "dimensions_of_bonding": 3, "is_polar": false, "nearest_neighbours_Å": {"Ni–Ni": 2.36, "Ni–Zn": 2.38, "Sc–Ni": 2.69}, "neighbours": {"Sc1": "6 Ni (2 at 2.89 and 4 at 2.94 Å) and 8 Zn at 3.17 Å", "Sc2": "6 Ni (2 at 2.69 and 4 at 2.73 Å), 6 Zn (4 at 2.90 and 2 at 2.95 Å) and 1 Sc at 3.17 Å", "Ni1": "1 Ni at 2.36 Å, 2 Zn at 2.38 Å and 6 Sc (4 at 2.73 and 2 at 2.94 Å)", "Ni2": "6 Zn (4 at 2.41 and 2 at 2.50 Å) and 3 Sc (2 at 2.69 and 1 at 2.89 Å)", "Zn": "4 Ni (1 at 2.38, 2 at 2.41 and 1 at 2.50 Å), 3 Zn (1 at 2.65 and 2 at 2.88 Å) and 5 Sc (2 at 2.90, 1 at 2.95 and 2 at 3.17 Å)"}, "lowest_mixture_of_other_formulas": [{"formula": "ScNiZn", "space_group": "Cmcm", "share_of_atoms": 0.545, "formation_energy_eV_per_atom": -0.48, "structure_is_by_analogy": true}, {"formula": "ScNi2Zn3", "space_group": "Imm2", "share_of_atoms": 0.312, "formation_energy_eV_per_atom": -0.379, "structure_is_from": "our own calculations"}, {"formula": "Sc3Ni6Zn2", "space_group": "Im-3m", "share_of_atoms": 0.143, "formation_energy_eV_per_atom": -0.463, "structure_is_from": "Alexandria"}], "energy_above_that_mixture_meV_per_atom": 91}, "structure": {"cell": {"a": 3.767, "b": 6.881, "c": 12.804}, "sites": [["Sc", "2a", 0, 0, 0], ["Sc", "4j", 0.5, 0, 0.3764], ["Ni", "4h", 0, 0.1716, 0.5], ["Ni", "4i", 0, 0, 0.226], ["Zn", "8l", 0, 0.3077, 0.3294]], "relaxed_in": "r²SCAN", "before_relaxation": {"source": "a calculated one from the Alexandria database", "space_group": "Immm", "cell": {"a": 3.74, "b": 7.017, "c": 13.063}, "sites": [["Sc", "2a", 0, 0, 0], ["Sc", "4j", 0.5, 0, 0.3778], ["Ni", "4h", 0, 0.174, 0.5], ["Ni", "4i", 0, 0, 0.2269], ["Zn", "8l", 0, 0.3064, 0.33]]}}, "notes_on_the_results": {"notes": ["No lower state came from starting with parallel or opposed spins."]}, "run_times": {"relaxation_and_ground_state": ["The learned potential PET-OMat, first guess at the structure, which DFT may not use (11 atoms): 12 s on 4 vCPUs (AMD EPYC).", "r²SCAN single point, 9 runs (11 atoms): from 12 s (192 k-points, light settings) to 40 s (192 k-points, spin-polarised, light settings) on 4 vCPUs (Intel Xeon), summing to 3.6 min.", "r²SCAN single point, 3 runs (22 atoms, spin-polarised, light settings): from 21 s (96 k-points) to 41 s (120 k-points) on 16 vCPUs (Intel Xeon), summing to 1.7 min.", "r²SCAN relaxation, 2 runs (11 atoms): 13 s (540 k-points, 5 steps) and 16 s (240 k-points, 6 steps) on 16 vCPUs.", "r²SCAN single point with band energies (11 atoms, 288 k-points, bands at 233 k-points): 20 s on 16 vCPUs (Intel Xeon).", "Together these used 55 vCPU-minutes."]}}